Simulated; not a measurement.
{"formula": "HfZr2NiCu2Al3", "space_group": "Amm2", "property": "optical response and colour of a metal", "method": {"name": "r²SCAN", "program": "dft", "known_error": "In our tests on 21 metals, its reflectance near 633 nm missed the measured one by 4 percentage points in the median, but by 19 to 28 in copper, TiN and AuAl₂, and in an earlier test by 38 in VN."}, "notes": ["The spectrum is that of independent particles, without local fields or spin–orbit coupling. The free electrons' damping isn't calculated, but taken as 0.1 eV. The transitions between bands are smeared by 0.1 eV, and their lifetimes, which would smooth peaks and dips, are left out.", "A reflectance is a flat surface's at normal incidence, and the colour is that of its mirror reflection in daylight. They and ε are means over polarisations. The film is free-standing and has that mean ε, and the sunlight is AM1.5G. The sphere is far smaller than the wavelength, and a value for a range is a mean over photon energy.", "r²SCAN puts the filled d bands of Cu too high, so any transitions from them begin too low, in a true metal by some tenths of an eV.", "The lowest plasmon is taken as the first energy at which ε₁ rises through zero with an ε₂ under 2, or under 5 if that zero is sharp. The strongest peak of energy loss can lie far higher. Over 8 eV ε₁ often grazes zero, so the plasmon can be many eV wide, and another zero could have counted. Its energy hasn't been tested against measurement."], "values": {"unscreened_plasma_energy_of_free_electrons_eV": 2.44, "least_unscreened_plasma_energy_over_polarisations_eV": 1.61, "polarisation_of_plasmon_and_onset": "along a", "lowest_plasmon_eV": 15.8, "interband_onset_eV": null, "reflectance_percent": {"450 nm": 52, "550 nm": 52, "633 nm": 54, "650 nm": 55}, "permittivity_at_633_nm": {"ε1": 0.85, "ε2": 22}, "interband_ε2": {"0.5 eV": 46, "0.75 eV": 51, "1 eV": 40, "1.25 eV": 36, "1.5 eV": 26, "2 eV": 21, "3 eV": 13, "5 eV": 9.2}, "colour_CIELAB": {"L*": 78, "a*": 1, "b*": 1, "C*": 2}, "sunlight_absorbed_by_an_opaque_piece_percent": 43, "daylight_through_a_10_nm_film_percent": 23, "width_of_hyperbolic_range_eV": 0.0, "absorption_of_a_small_sphere_in_water_um2_per_um3": {"400 to 700 nm": 15, "700 to 1350 nm": 4.9}, "mean_interband_ε2_from_800_to_2500_nm": 40}, "structure": {"cell": {"a": 3.971, "b": 11.204, "c": 6.519}, "sites": [["Hf", "2a", 0, 0, 0], ["Zr", "4d", 0, 0.2053, 0.3853], ["Ni", "2a", 0, 0, 0.5953], ["Cu", "4e", 0.5, 0.1649, 0.0894], ["Al", "2b", 0.5, 0, 0.3479], ["Al", "4e", 0.5, 0.1219, 0.712]], "relaxed_in": "r²SCAN", "starting_structure": "a calculated one from the Open Quantum Materials Database"}, "ground_state": {"method": "r²SCAN", "program": "dft", "energy_above_hull_meV_per_atom": 0, "magnetic_order": "none"}, "notes_on_the_results": {"notes": ["The free electrons' plasma energy is 2.44 eV (3.5 along a, 1.6 along b and 1.7 along c). The plasmon is given for light polarised along a, where the crystal conducts best. That polarisation's ε₁ first rises through zero at 1.33 eV, but with an ε₂ of 19 that is too damped to count as a plasmon. The lowest zero that is sharp, or has little loss, is the plasmon at 15.80 eV.", "For light polarised along a, the ε₂ of the transitions between bands is already over 1 at 0.3 eV, the lowest energy that is looked at, so no onset is given. A clear window, in which it stays under 1 just above the plasmon, is looked for only where the plasmon lies under 5 eV.", "At 633 nm, by axis, ε is 5.0 + 21i along a, −1.2 + 22i along b and −1.3 + 22i along c. Depending on the polarisation, it reflects 51% along a, 56% along b and 56% along c, a contrast of 5 points.", "The absorption of a small sphere of it in water has no strong, clear peak between 0.5 and 5 eV, but rises to 49 μm² per μm³ by 5 eV. The sphere's plasmon needs ε₁ near −3.5 and a small ε₂.", "From 2.25 eV to 4.37 eV, ε₁ is negative for one polarisation and positive for another, and that is the widest of several such stretches. But to count as hyperbolic it has to be larger in size than ε₂ in both, and no such range is 0.05 eV wide. Within that stretch it comes nearest at 3.61 eV, where ε is 2.6 + 10i along a, −2.5 + 11i along b and −2.6 + 10i along c."]}, "run_times": {"this_property": ["r²SCAN single point with independent-particle optics (9 atoms, 420 k-points, 210-point k-mesh for the optics, 122 bands, k·p interpolation between the k-points): 97 s on 4 vCPUs (AMD EPYC)."]}}